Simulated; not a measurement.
{"material": "amorphous SiO₂/largely crystalline HfO₂ with an oxide layer of Bi", "family": "dipole layers between amorphous silica and largely crystalline hafnia", "design": {"dopant": "Bi", "codopant": null, "share": 50}, "added_cations_1e14_per_cm2": {"Bi": 7.26}, "method": "Learned potentials made this structure. NEP89 quenched the two films, and PET-MAD relaxed them, and then, with every mass set to 25 u, melted the middle of the stack at 5000 K, held it at 3200 K for 4.5 ps, cooled it to 1400 K in 9 ps and then to 100 K, and relaxed it. r²SCAN at 500 eV (PAW, Γ point, dipole correction) then relaxed it for up to 12 steps, towards 0.12 eV/Å. Atoms tagged 0 stayed where the potentials put them, and those tagged 2 moved as one body. The undoped stacks' and crystalline oxides' values were calculated beforehand in the DFT code, with the same PAW files. A threshold shift is the vacuum step of a blank, which is the same stack with a layer of HfO₂, less this stack's.", "check_against_measurements": "This method missed its check: for six elements, differences between mean shifts were 0.32 V off, where 0.25 was allowed and predicting no change gives 0.44. That supports a large change's direction, and not its size. The other quantities are unchecked. No measured shift was compared for Bi.", "limits": "There is no silicon channel, gate metal or fixed charge, and the layer was put at the interface by hand. The potentials have no explicit long-range electrostatics. PET-MAD's energies favour large dipoles more than r²SCAN's do, so it probably exaggerates differences between layers. The slab's free faces can set its gap. The melt's height is fixed by an assumed volume for each oxide, which the added thickness mostly repeats.", "note": "This is one small glass. Its step scatters from glass to glass by 0.6 to 1.2 V, depending on the layer, so only the mean of many is a prediction. A state's shares are as the DFT code divides it among the atoms, and another division would give other shares.", "zero_of_the_shifts": "The blank only adds HfO₂ to HfO₂, which should shift nothing, yet its vacuum step lies 0.26 ± 0.05 V from that of the stack with no layer, for an unknown cause. So the zero of these shifts is unsure by about that much, and those from the blank were mostly more negative than the measured ones.", "threshold_shift_of_all_cells_V": {"mean": -0.673, "standard_error": 0.064, "cells": 128, "mean_from_the_stack_with_no_layer": -0.408}, "r2SCAN": {"vacuum_step_hafnia_less_silica_eV": -0.912, "slab_gap_eV": 3.507, "highest_filled_state_shares": {"Si": 0.0, "O": 0.95, "Hf": 0.04, "Bi": 0.01}, "lowest_empty_state_shares": {"Si": 0.01, "O": 0.42, "Hf": 0.04, "Bi": 0.53}, "threshold_shift_V": -0.883, "largest_force_left_eV_per_angstrom": 0.109, "dopants": {"Bi": {"effective_coordination_number": 3.47, "oxygen_bond_angstrom": 2.147, "share_of_its_oxygens_on_Si": 0.39, "share_of_its_oxygens_on_Hf": 0.57}}, "Si_O_Si_bridges": 42, "oxygens_on_one_Si": 12, "O_O_bonds": 0}, "structure_from_the_learned_potentials": {"cell_angstrom": [10.5, 10.5, 30.0], "elements": "Si O O Si O O Si O O O O O O O O O O O Si Si O Si O O O O Si Si O O Si O O Si Si O Si O Si Si O O O O Si Si O O O O O O O Si Si O O O Si Si Si O O Si O O O Si O O O Si O O O O Hf O O O O Hf O O O O Hf O O O O O O Hf O Hf O O Hf O O O O Hf Hf Hf Hf Hf O Hf Hf Hf Hf O Hf Hf Hf O Hf O O O O Hf O Hf O O O O O O O O O O Hf O O Hf O Hf O O Bi O Bi O O O O Bi O O Bi O Bi Bi O Bi O O O Bi", "tags": "00100110100011011001000010011011101100100111100001101101110010010111010111121121111211222212122221221222112121112122112211122111221212221122211211111111111111111111", "positions_angstrom": [[9.808, 4.388, 6.211], [6.827, 3.411, 8.005], [9.636, 6.86, 12.297], [0.954, 9.727, 6.658], [6.502, 7.398, 5.662], [4.812, 6.749, 10.177], [2.95, 4.467, 9.378], [2.878, 5.903, 8.567], [8.565, 7.51, 10.004], [0.759, 0.532, 5.672], [5.803, 4.938, 6.214], [9.678, 7.114, 7.666], [4.791, 6.005, 12.811], [3.92, 1.505, 16.291], [9.866, 4.404, 7.826], [3.007, 8.367, 9.334], [9.933, 0.643, 12.269], [4.779, 7.23, 7.499], [6.358, 0.833, 6.646], [8.605, 0.778, 11.366], [8.28, 4.0, 5.816], [10.03, 7.358, 6.103], [0.396, 3.266, 5.718], [7.738, 0.859, 7.545], [6.539, 4.074, 10.434], [0.888, 8.255, 5.977], [6.811, 3.658, 6.408], [9.973, 7.1, 10.74], [2.394, 9.815, 11.416], [4.859, 0.7, 7.362], [10.447, 4.375, 9.32], [2.736, 7.238, 11.705], [7.915, 2.207, 11.717], [3.263, 0.778, 7.797], [5.823, 3.204, 9.253], [3.277, 4.765, 10.958], [3.914, 7.117, 8.842], [10.159, 9.804, 7.68], [2.887, 0.826, 11.092], [6.037, 6.415, 6.857], [4.265, 3.652, 8.824], [3.081, 9.735, 17.109], [5.991, 1.665, 9.637], [1.48, 3.772, 9.28], [3.945, 6.152, 11.459], [0.844, 1.93, 6.523], [7.196, 6.24, 8.016], [6.655, 10.052, 5.665], [10.175, 5.834, 5.536], [4.359, 0.926, 11.77], [0.128, 5.824, 10.02], [2.39, 1.992, 7.086], [0.553, 8.274, 10.551], [0.584, 1.621, 12.919], [7.415, 8.677, 6.059], [7.417, 10.219, 11.696], [9.284, 3.684, 10.205], [3.106, 0.924, 9.435], [9.21, 0.554, 8.192], [8.287, 7.394, 8.434], [4.381, 0.214, 17.158], [6.299, 2.237, 5.802], [8.869, 8.301, 5.415], [2.145, 8.408, 10.734], [10.222, 1.77, 7.723], [8.033, 4.79, 12.351], [1.779, 1.781, 11.768], [7.96, 3.708, 11.159], [7.6, 8.695, 7.702], [9.024, 0.55, 9.792], [2.43, 9.941, 7.326], [8.581, 6.024, 13.21], [6.399, 2.778, 20.565], [1.039, 0.195, 18.914], [6.234, 5.556, 20.834], [6.286, 9.053, 24.574], [8.108, 1.704, 17.131], [8.286, 5.783, 18.911], [2.788, 9.056, 24.576], [7.664, 0.619, 18.803], [9.54, 0.093, 17.06], [9.977, 9.136, 18.569], [9.83, 2.873, 20.649], [4.533, 6.65, 22.571], [0.008, 3.095, 13.254], [7.967, 8.48, 18.814], [4.531, 2.652, 24.147], [9.784, 6.614, 24.532], [1.034, 9.375, 22.762], [2.784, 3.801, 24.585], [2.828, 8.046, 20.793], [6.282, 1.36, 24.518], [4.288, 5.804, 18.809], [2.785, 10.49, 23.042], [1.027, 1.405, 22.562], [6.286, 10.491, 23.045], [4.53, 1.4, 22.562], [3.246, 4.414, 16.859], [9.786, 10.494, 23.048], [9.786, 9.058, 24.58], [9.848, 5.545, 20.9], [4.536, 9.373, 22.756], [8.035, 1.404, 22.566], [4.536, 7.906, 24.152], [0.961, 1.594, 20.417], [8.167, 1.677, 20.479], [1.032, 2.652, 24.152], [2.739, 4.171, 19.263], [6.279, 3.801, 24.575], [1.111, 6.908, 20.466], [8.109, 7.056, 20.467], [9.96, 4.372, 19.137], [8.037, 7.907, 24.153], [9.878, 8.06, 20.421], [6.283, 5.241, 23.051], [2.783, 5.242, 23.058], [4.578, 6.988, 20.501], [1.07, 2.994, 18.771], [1.035, 7.909, 24.157], [9.783, 1.362, 24.523], [1.318, 8.181, 18.807], [4.556, 8.399, 18.925], [7.425, 6.991, 13.797], [9.785, 5.244, 23.059], [8.038, 6.653, 22.57], [2.769, 9.486, 19.268], [9.725, 0.328, 20.867], [9.691, 2.404, 15.988], [8.035, 4.127, 22.765], [8.039, 9.375, 22.76], [2.841, 5.464, 20.919], [2.785, 6.614, 24.528], [6.185, 0.252, 20.876], [2.78, 1.359, 24.513], [1.034, 4.128, 22.77], [6.288, 6.611, 24.523], [6.292, 9.562, 19.168], [2.711, 2.757, 20.731], [4.53, 4.124, 22.76], [8.033, 2.655, 24.152], [9.782, 3.804, 24.584], [4.531, 1.733, 20.49], [4.445, 3.123, 18.967], [1.031, 6.655, 22.574], [4.684, 3.299, 15.637], [9.974, 7.841, 17.07], [3.455, 6.568, 17.016], [9.808, 4.866, 17.072], [1.175, 5.548, 18.966], [8.407, 2.977, 18.625], [1.157, 0.91, 14.268], [0.905, 0.984, 16.394], [6.33, 8.082, 20.684], [4.41, 0.503, 18.836], [6.301, 4.279, 19.03], [2.81, 0.264, 20.893], [5.691, 10.364, 10.519], [8.509, 6.477, 16.746], [5.152, 6.386, 15.753], [5.475, 7.542, 14.046], [9.316, 5.532, 14.576], [5.876, 10.124, 17.013], [6.52, 2.797, 16.55], [0.253, 4.092, 15.158]]}, "structure_after_r2SCAN": {"cell_angstrom": [10.5, 10.5, 30.0], "elements": "Si O O Si O O Si O O O O O O O O O O O Si Si O Si O O O O Si Si O O Si O O Si Si O Si O Si Si O O O O Si Si O O O O O O O Si Si O O O Si Si Si O O Si O O O Si O O O Si O O O O Hf O O O O Hf O O O O Hf O O O O O O Hf O Hf O O Hf O O O O Hf Hf Hf Hf Hf O Hf Hf Hf Hf O Hf Hf Hf O Hf O O O O Hf O Hf O O O O O O O O O O Hf O O Hf O Hf O O Bi O Bi O O O O Bi O O Bi O Bi Bi O Bi O O O Bi", "tags": "00100110100011011001000010011011101100100111100001101101110010010111010111121121111211222212122221221222112121112122112211122111221212221122211211111111111111111111", "positions_angstrom": [[9.808, 4.388, 6.211], [6.827, 3.411, 8.005], [9.784, 6.904, 12.248], [0.954, 9.727, 6.658], [6.502, 7.398, 5.662], [4.834, 6.747, 10.154], [2.965, 4.478, 9.396], [2.878, 5.903, 8.567], [8.587, 7.524, 9.998], [0.759, 0.532, 5.672], [5.803, 4.938, 6.214], [9.678, 7.114, 7.666], [4.868, 6.086, 12.79], [4.362, 1.036, 15.95], [9.866, 4.404, 7.826], [3.059, 8.4, 9.32], [9.986, 0.558, 12.212], [4.779, 7.23, 7.499], [6.358, 0.833, 6.646], [8.628, 0.747, 11.366], [8.28, 4.0, 5.816], [10.03, 7.358, 6.103], [0.396, 3.266, 5.718], [7.738, 0.859, 7.545], [6.581, 4.052, 10.442], [0.888, 8.255, 5.977], [6.811, 3.658, 6.408], [10.025, 7.12, 10.681], [2.406, 9.82, 11.403], [4.859, 0.7, 7.362], [10.472, 4.351, 9.307], [2.754, 7.246, 11.672], [7.96, 2.188, 11.729], [3.263, 0.778, 7.797], [5.831, 3.21, 9.26], [3.314, 4.784, 10.971], [3.914, 7.117, 8.842], [10.159, 9.804, 7.68], [2.926, 0.81, 11.052], [6.037, 6.415, 6.857], [4.265, 3.652, 8.824], [3.569, 9.234, 16.773], [5.988, 1.667, 9.636], [1.506, 3.768, 9.274], [3.991, 6.181, 11.465], [0.844, 1.93, 6.523], [7.196, 6.24, 8.016], [6.655, 10.052, 5.665], [10.175, 5.834, 5.536], [4.388, 0.906, 11.748], [0.123, 5.805, 9.988], [2.39, 1.992, 7.086], [0.602, 8.282, 10.428], [0.669, 1.548, 12.78], [7.415, 8.677, 6.059], [7.427, 10.208, 11.712], [9.332, 3.603, 10.168], [3.166, 0.898, 9.416], [9.21, 0.554, 8.192], [8.287, 7.394, 8.434], [4.845, -0.26, 16.81], [6.299, 2.237, 5.802], [8.869, 8.301, 5.415], [2.178, 8.417, 10.705], [10.222, 1.77, 7.723], [8.177, 4.806, 12.268], [1.793, 1.808, 11.582], [8.023, 3.68, 11.134], [7.6, 8.695, 7.702], [8.999, 0.528, 9.782], [2.43, 9.941, 7.326], [8.808, 5.982, 13.155], [6.854, 2.357, 20.255], [1.518, -0.248, 18.6], [6.659, 5.123, 20.508], [6.753, 8.634, 24.248], [8.554, 1.295, 16.82], [8.719, 5.354, 18.664], [3.255, 8.637, 24.25], [8.091, 0.194, 18.468], [10.023, -0.268, 16.768], [10.459, 8.724, 18.237], [10.29, 2.446, 20.325], [5.0, 6.232, 22.246], [0.032, 2.988, 13.131], [8.441, 8.049, 18.477], [4.998, 2.234, 23.822], [10.251, 6.196, 24.207], [1.502, 8.956, 22.437], [3.251, 3.382, 24.26], [3.284, 7.62, 20.471], [6.749, 0.941, 24.193], [4.652, 5.381, 18.492], [3.252, 10.071, 22.717], [1.494, 0.986, 22.237], [6.754, 10.072, 22.72], [4.997, 0.981, 22.237], [3.662, 3.942, 16.552], [10.253, 10.076, 22.723], [10.253, 8.639, 24.255], [10.33, 5.124, 20.584], [5.002, 8.954, 22.431], [8.502, 0.985, 22.241], [5.003, 7.488, 23.827], [1.417, 1.162, 20.096], [8.615, 1.249, 20.152], [1.499, 2.234, 23.827], [3.186, 3.717, 18.939], [6.746, 3.382, 24.25], [1.577, 6.468, 20.141], [8.585, 6.658, 20.173], [10.39, 3.952, 18.832], [8.504, 7.488, 23.828], [10.357, 7.648, 20.09], [6.75, 4.822, 22.726], [3.25, 4.823, 22.733], [5.031, 6.554, 20.183], [1.507, 2.537, 18.418], [1.502, 7.49, 23.832], [10.25, 0.943, 24.198], [1.791, 7.727, 18.465], [5.025, 7.955, 18.624], [7.672, 6.907, 13.828], [10.252, 4.826, 22.734], [8.505, 6.234, 22.245], [3.239, 9.04, 18.942], [10.179, -0.099, 20.532], [10.167, 2.108, 15.82], [8.502, 3.708, 22.44], [8.506, 8.957, 22.435], [3.287, 5.032, 20.599], [3.252, 6.195, 24.203], [6.64, -0.183, 20.544], [3.248, 0.94, 24.188], [1.501, 3.709, 22.445], [6.755, 6.192, 24.198], [6.751, 9.119, 18.842], [3.158, 2.318, 20.405], [4.997, 3.705, 22.435], [8.5, 2.236, 23.827], [10.249, 3.385, 24.259], [4.993, 1.287, 20.162], [4.903, 2.683, 18.655], [1.498, 6.237, 22.249], [5.112, 2.851, 15.326], [10.405, 7.462, 16.725], [3.732, 6.131, 16.747], [10.128, 4.529, 16.802], [1.622, 5.1, 18.628], [8.83, 2.56, 18.33], [1.445, 0.858, 14.022], [1.348, 0.718, 16.163], [6.802, 7.658, 20.36], [4.896, 0.059, 18.476], [6.746, 3.857, 18.711], [3.301, -0.169, 20.555], [5.722, 10.356, 10.499], [8.832, 6.197, 16.52], [5.508, 6.154, 15.629], [5.736, 7.512, 14.098], [9.649, 5.417, 14.418], [6.326, 9.62, 16.633], [6.949, 2.328, 16.224], [0.591, 3.903, 14.966]]}, "run_times": ["melt and quench of 2 cells with the learned potential PET-MAD, 64 runs (164 atoms): 2,056 to 6,137 s each on 4 vCPUs (AMD EPYC, Intel Xeon).", "r²SCAN relaxation, 128 runs (164 atoms): 102 to 1,683 s each on 16 vCPUs (AMD EPYC, Intel Xeon).", "HSE06 single point, 4 runs (164 atoms): 392 to 1,036 s each on 16 vCPUs (AMD EPYC, Intel Xeon)."]}